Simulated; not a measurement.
{"formula": "Cu2(SO4)3", "space_group": "C2/c", "property": "magnetic ground state among collinear orders", "method": {"name": "r²SCAN", "program": "dft", "known_error": "On insulators without a U in our tests, it told rightly whether a magnet has a net moment or is an antiferromagnet in 124 of 135, missed measured ordered moments by 0.4 μB on average, and gave an order to 9 of 22 that really have none. Its competing phases and elements may have used any of our builds. Put on one zero, their energies agreed within 0.13 meV per atom in nine of ten, but about one magnetic run in fifty ended in another state."}, "notes": ["In our tests on oxides and fluorides of Cu or Ag that is beyond divalent, the gap in r²SCAN was typically 45 to 65% narrower than HSE06's, which may itself be too wide."], "structure": {"cell": {"a": 13.57, "b": 8.125, "c": 9.406, "beta": 124.6}, "sites": [["Cu", "8f", 0.1168, 0.2457, 0.043], ["S", "4e", 0, 0.4857, 0.25], ["S", "8f", 0.1421, 0.1046, 0.6568], ["O", "8f", 0.0193, 0.1308, 0.6201], ["O", "8f", 0.0588, 0.3932, 0.187], ["O", "8f", 0.0992, 0.4088, 0.891], ["O", "8f", 0.1543, 0.1567, 0.5235], ["O", "8f", 0.1677, 0.0755, 0.2037], ["O", "8f", 0.2213, 0.1873, 0.8283]], "relaxed_in": "r²SCAN", "starting_structure": "a calculated one from the Alexandria database"}, "values": {"magnetic_order": "none", "kind_of_order_is_decided_in_this_method": true, "net_moment_μB_per_formula_unit": 0.0}, "ground_state": {"method": "r²SCAN", "program": "dft", "energy_above_hull_meV_per_atom": 94}, "notes_on_the_results": {"notes": ["Another structure of this formula, one from the Materials Project in space group R-3, lies 56 meV per atom below the crystal.", "No lower state came from starting with parallel or opposed spins."]}}